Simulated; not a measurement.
{"formula": "Er", "space_group": "P6_3/mmc", "property": "the elastic constants, and the bulk, shear and Young's moduli", "method": {"name": "small strains, starting from the crystal as relaxed in r²SCAN", "program": "VASP 6.6.1", "run_in": "r²SCAN", "as_run": ["VASP strained the relaxed crystal, in r²SCAN."], "in_general": "The cell is strained slightly along each independent direction, its atoms are relaxed, and the elastic constants are read from the stresses, in the ground state's own method and magnetic order. The moduli are Hill's means for a dense polycrystal at 0 K. They say how a perfect crystal gives at first, and nothing of when it yields or breaks. Our DFT code, VASP or ABINIT gives the forces and stresses, and our own scripts fit the constants to them. Outside our DFT code they also relax the atoms, and they correct VASP's stress for its cutoff.", "caveats": ["Our PAW files hold the 4f electrons of Er in the core, as those of a trivalent ion, so its 4f moments and levels are left out unless a method treats that shell by name."]}, "notes": ["VASP strained the relaxed crystal, in r²SCAN."], "structure": {"cell": {"a": 3.553, "c": 5.7}, "sites": [["Er", "2c", "1/3", "2/3", 0.25]], "relaxed_in": "r²SCAN", "starting_structure": "a measured one from the Crystallography Open Database"}, "values": {"bulk_modulus_in_GPa": 45, "shear_modulus_in_GPa": 32, "Young's_modulus_in_GPa": 78}, "notes_on_the_results": {"notes": ["Elastic constants in GPa (atoms relaxed under strains of about 2%, x along a and y in the plane of a and b): C₁₁ = 90.9, C₁₂ = 31.2, C₁₃ = 17.9, C₃₃ = 88.7, C₄₄ = 31.4.", "A polycrystal, by Hill's mean: bulk modulus 44.8 GPa, shear modulus 32.0 GPa, Young's modulus 77.5 GPa, Poisson's ratio 0.21."]}, "run_times": {"this_calculation": ["The learned potential PET-OMat, finite-difference Hessian to precondition DFT's relaxation, 5 runs (2 atoms): 1 to 9 s each on 4 vCPUs (Intel Xeon), summing to 20 s.", "VASP, r²SCAN relaxation in a fixed cell for the elastic constants, 3 runs (2 atoms, 7,935 k-points, spin-polarised, 1 step): 2.3 to 3.4 min each on 16 vCPUs, summing to 9.0 min.", "VASP, r²SCAN relaxation in a fixed cell for the elastic constants, 2 runs (2 atoms, 7,935 k-points, spin-polarised, 3 steps): 20 to 31 min each on 32 vCPUs.", "Together these used 30 vCPU-hours."]}}